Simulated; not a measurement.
{"formula": "CsPt(SO4)2", "space_group": "P-1", "property": "altermagnetism and spin splitting", "method": {"name": "r²SCAN", "program": "dft", "known_error": "Its classing of a given order agreed with a second analysis for all 137 antiferromagnets in our tests, so it is as sure as the calculated order and structure."}, "notes": ["These values belong to the calculated collinear order, which may well not be the real one, and another order would have others.", "In the calculated order, spins are opposed in all of the Pt–Pt pairs at 4.23 Å and in none at 5.22 Å. The real crystal's pattern can be another.", "The values leave out spin–orbit coupling.", "The remaining notes are on the crystal's structure and ground state.", "With spin–orbit coupling a gap in r²SCAN is usually too narrow, so it needn't be nearer the real one than the gap without.", "The magnetic orders were compared without spin–orbit coupling, which is strong on Pt, and can change which is lowest.", "r²SCAN can choose the wrong magnetic order, or give one to a crystal that really has none."], "caution": "The crystal's structure or ground state is in some doubt; see the notes after the results.", "values": {"is_altermagnet": false, "largest_spin_moment_within_a_sphere_μB": 0.36}, "structure": {"cell": {"a": 4.226, "b": 5.225, "c": 9.146, "alpha": 78.33, "beta": 89.81, "gamma": 76.07}, "sites": [["Cs", "1a", 0, 0, 0], ["Pt", "1g", 0, 0.5, 0.5], ["S", "2i", 0.461, 0.6189, 0.7276], ["O", "2i", 0.2121, 0.7255, 0.5934], ["O", "2i", 0.2454, 0.5805, 0.3218], ["O", "2i", 0.3317, 0.4602, 0.85], ["O", "2i", 0.4439, 0.1499, 0.2423]], "relaxed_in": "r²SCAN", "starting_structure": "a calculated one from the Open Quantum Materials Database"}, "ground_state": {"method": "r²SCAN", "program": "dft", "energy_above_hull_meV_per_atom": 4, "magnetic_order": "antiferromagnetic"}, "notes_on_the_results": {"notes": ["It isn't an altermagnet, since a translation takes one spin's atoms to the other's, which makes the two spins' bands the same at every k-point. None of the orders that were searched is one.", "The remaining notes are on the crystal's structure and ground state.", "Without a U, the gap in r²SCAN of a compound with moments on an open d shell can be several times too narrow."]}}